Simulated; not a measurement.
{"formula": "Hf6Os7Al16", "space_group": "Fm-3m", "property": "relaxed structure and formation energy", "method": {"name": "r²SCAN", "program": "dft", "known_error": "On alloys and other crystals with few anions or none in our tests, it missed measured formation enthalpies by 0.05 eV per atom and volumes by 1.5% on average. Its competing phases and elements may have used any of our builds. Put on one zero, their energies agreed within 0.13 meV per atom in nine of ten, but about one magnetic run in fifty ended in another state."}, "notes": ["A learned potential took the relaxation's first steps, and DFT finished it. No distortion of lower symmetry was looked for, except any that an order of spins or orbitals brings, so the crystal may be unstable against one.", "The values with spin–orbit coupling rest on a further run, with no atom moved. All the others leave it out.", "The hull is built from a list of measured and predicted phases of these elements, in the same method. Most of those were relaxed by a learned potential and then loosely by DFT, which in a few left the potential's cell as it was.", "In our tests the cohesive energies of 22 transition metals missed by 0.4 eV per atom on average, and a compound carries its elements' errors in proportion.", "The states at the Fermi level are averaged over about 0.1 eV.", "A label such as Os1 counts that element's sites, in the structure's order.", "The formation energy is relative to hcp Hf, hcp Os and fcc Al.", "Our list of phases has no other structure of this formula, so none was compared."], "values": {"formation_energy_eV_per_atom": -0.596, "energy_above_hull_meV_per_atom": 45, "cohesive_energy_eV_per_atom": 5.85, "band_gap_eV": 0.0, "states_at_fermi_level_per_eV_per_atom": 0.53, "unenhanced_sommerfeld_coefficient_mJ_per_K2_per_mol_of_atoms": 1.26, "density_g_per_cm3": 10.21, "volume_Å3_per_atom": 15.89, "magnetic_order": "none", "formation_energy_with_spin_orbit_eV_per_atom": -0.598, "band_gap_with_spin_orbit_eV": 0.0, "states_at_fermi_level_with_spin_orbit_per_eV_per_atom": 0.53, "dimensions_of_bonding": 3, "is_polar": false, "nearest_neighbours_Å": {"Os–Al": 2.5, "Hf–Al": 2.9}, "neighbours": {"Hf": "8 Al (4 at 2.90 and 4 at 2.97 Å), 4 Os at 3.11 Å and 4 Hf at 3.60 Å [1 more Os at 3.59 Å]", "Os1": "8 Al at 2.54 Å [cube]", "Os2": "8 Al (4 at 2.50 and 4 at 2.69 Å) and 4 Hf at 3.11 Å [icosahedron]", "Al1": "4 Os (1 at 2.54 and 3 at 2.69 Å), 6 Al (3 at 2.76 and 3 at 2.93 Å) and 3 Hf at 2.97 Å", "Al2": "3 Os at 2.50 Å, 6 Al (3 at 2.76 and 3 at 2.97 Å) and 3 Hf at 2.90 Å [icosahedron]"}, "lowest_mixture_of_other_formulas": [{"formula": "Hf2OsAl3", "space_group": "P6_3/mmc", "share_of_atoms": 0.579, "formation_energy_eV_per_atom": -0.642, "structure_is_from": "Alexandria"}, {"formula": "OsAl2", "space_group": "I4/mmm", "share_of_atoms": 0.393, "formation_energy_eV_per_atom": -0.632, "structure_is_from": "the Materials Project"}, {"formula": "HfOs", "space_group": "Pm-3m", "share_of_atoms": 0.028, "formation_energy_eV_per_atom": -0.773, "structure_is_from": "the Materials Project"}], "energy_above_that_mixture_meV_per_atom": 45}, "structure": {"cell": {"a": 12.261}, "sites": [["Hf", "24e", 0.2925, 0, 0], ["Os", "4a", 0, 0, 0], ["Os", "24d", 0, 0.25, 0.25], ["Al", "32f", 0.1197, 0.1197, 0.1197], ["Al", "32f", 0.3358, 0.3358, 0.3358]], "relaxed_in": "r²SCAN", "before_relaxation": {"source": "a calculated one from the Materials Project", "space_group": "Fm-3m", "cell": {"a": 12.314}, "sites": [["Hf", "24e", 0.2948, 0, 0], ["Os", "4a", 0, 0, 0], ["Os", "24d", 0, 0.25, 0.25], ["Al", "32f", 0.1198, 0.1198, 0.1198], ["Al", "32f", 0.3366, 0.3366, 0.3366]]}}, "notes_on_the_results": {"notes": ["The relaxed crystal is itself among the listed phases, one from the Materials Project, and the Materials Project or the COD lists a sample in its space group.", "No lower state came from starting with parallel or opposed spins. The first, coarse run had moments, which died in the relaxation."]}, "run_times": {"relaxation_and_ground_state": ["The learned potential PET-MAD, first guess at the structure, which DFT may not use (29 atoms): 10 s on 4 vCPUs (AMD EPYC).", "r²SCAN single point, 10 runs: from 15 s (29 atoms, 3×3×3 k-mesh, spin-polarised) to 4.2 min (29 atoms, 4×4×4 k-mesh, spin-polarised, light settings) on 4 vCPUs, summing to 12 min.", "r²SCAN single point (58 atoms, 32 k-points, spin-polarised, light settings): 38 s on 16 vCPUs (AMD EPYC).", "r²SCAN relaxation, 2 runs (29 atoms, 5×5×5 k-mesh, spin-polarised, 4 steps): 56 s to 2.1 min each on 4 vCPUs (Intel Xeon).", "r²SCAN single point with band energies (29 atoms, 5×5×5 k-mesh, bands at 29 k-points): 32 s on 4 vCPUs (Intel Xeon Platinum 8488C).", "r²SCAN single point with density of states (29 atoms, 4×4×4 k-mesh, 8×8×8 k-mesh for the density of states): 45 s on 4 vCPUs (Intel Xeon Platinum 8259CL).", "r²SCAN+SOC single point with density of states (29 atoms, 4×4×4 k-mesh, 8×8×8 k-mesh for the density of states): 5 s on one H100 GPU.", "Together these used 77 vCPU-minutes and 5 s of an H100."]}}